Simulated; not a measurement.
{"formula": "Fr3TiF6", "space_group": "Immm", "property": "effective masses", "method": {"name": "r²SCAN+U without spin–orbit coupling or phonons, as the bare bands' conductivity masses, averaged over each edge's carriers at 300 K", "program": "The DFT code and BoltzTraP2 26.3.1"}, "notes": ["A carrier's mass is the harmonic mean over directions.", "The distance to the next band is the least at one k-point, among the states within 0.1 eV of the edge.", "A density-of-states mass is that of one band with both spins which would hold as many carriers.", "The moments are held in their order, which a real crystal may have lost at 300 K. Another order, even of nearly the same energy, can halve or double a heavy mass.", "Values are capped at 50 mₑ. A heavier mass is only rough, and the interpolation's noise can make it far too light.", "These masses can depend strongly on the U, and with the same U two codes differed by a quarter in one of our tests. Real carriers in such a crystal may hop as small polarons, which are left out.", "Coordinates of k are in the reciprocal axes of the conventional cell.", "The remaining notes are on the crystal's structure and ground state.", "Nearly all the compounds of Fr from which the hull is built are copies of like elements' compounds, so a missing competing phase is likelier than usual.", "In our tests on five chlorides and bromides, the gap in r²SCAN with a U was up to 1.5 eV too narrow. We have tested no fluoride, whose gap may be several eV too narrow.", "r²SCAN+U can choose the wrong magnetic order, or give one to a crystal that really has none.", "A U can give moments to a compound with one d electron that really has none, as it does the metal SrVO₃, and VO₂, whose ions really pair.", "With a U, an order of the d orbitals can distort a crystal far more than it really does."], "caution": "Some of these results are doubtful; see the notes after them.", "structure": {"cell": {"a": 6.756, "b": 6.947, "c": 9.762}, "sites": [["Fr", "2a", 0, 0, 0], ["Fr", "4j", 0.5, 0, 0.2534], ["Ti", "2c", 0.5, 0.5, 0], ["F", "4i", 0, 0, 0.2942], ["F", "8n", 0.298, 0.2954, 0]], "relaxed_in": "r²SCAN+U (U = 1.4 eV on Ti)", "starting_structure": "a guess, made by putting other elements into another crystal's structure, with its cell estimated from like compounds, by learned potentials and a fit to DFT's volumes"}, "values": {"electron_mass_mₑ": 0.94, "electron_masses_by_direction_mₑ": {"along c": 0.93, "along b": 0.94, "along a": 0.95}, "electron_density_of_states_mass_mₑ": 0.5, "effective_density_of_conduction_states_at_300_K_per_cm3": 8.8e+18, "conduction_bottom_at": "Γ", "distance_to_the_next_conduction_band_of_its_spin_eV": 0.09, "distance_to_the_conduction_bottom_of_the_other_spin_eV": 0.04, "hole_mass_mₑ": "over 50", "hole_masses_by_direction_mₑ": {"along c": "over 50", "along a": "over 50", "along b": "over 50"}, "hole_density_of_states_mass_mₑ": 16, "effective_density_of_valence_states_at_300_K_per_cm3": 1.6e+21, "valence_top_at": "zone-boundary point k = (0, 0, 1)", "distance_to_the_next_valence_band_of_its_spin_eV": "over 3", "distance_to_the_valence_top_of_the_other_spin_eV": "over 3"}, "ground_state": {"method": "r²SCAN+U", "program": "dft", "energy_above_hull_meV_per_atom": 0, "magnetic_order": "ferromagnetic", "kind_of_order_is_decided_in_this_method": false}, "notes_on_the_results": {"notes": ["Holes, whose edge lies at the zone-boundary point k = (0, 0, 1): 79 mₑ along c, 110 along a and 110 along b, with a harmonic mean of 96. Their density-of-states mass, that of one band with both spins which would hold as many carriers as all their valleys do, is 16.1 mₑ. At the edge's own wavevector, the next band of its spin lies 4.62 eV lower. Among the states within 0.1 eV of the edge, that vertical distance falls to about 4.61 eV. The other spin's edge lies about 4.60 eV lower.", "The remaining notes are on the crystal's structure and ground state.", "The crystal's relaxation began in space group Fm-3m with 10 atoms in the primitive cell, and didn't keep that symmetry.", "The magnetic order is undecided, since the lowest states are too close to rank with confidence."], "on_the_method": {"known_error": "We have no test on magnets or on bands as narrow as its holes', whose masses depend strongly on the functional and the U, and whose real carriers often hop as small polarons."}}, "run_times": {"this_property": ["r²SCAN+U single point with band energies, 6 runs (10 atoms, 6×6×6 k-mesh, spin-polarised): from 20 s (bands at 27 k-points) to 47 s (bands at 320 k-points) on 16 vCPUs (Intel Xeon), summing to 3.5 min.", "BoltzTraP2, band interpolation and Boltzmann transport (10 atoms, 5 bands, 212 irreducible k-points): 9 s on 4 vCPUs (Intel Xeon).", "Together these used 57 vCPU-minutes."]}}